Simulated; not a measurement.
{"formula": "Fr3CeF6", "space_group": "C2/m", "property": "orbital make-up of the electronic states", "method": {"name": "r²SCAN+U (U = 1 eV on Ce), with Löwdin's projections of the states", "program": "dft", "known_error": "We haven't tested it with a U on an f shell, and without a U another choice of orbitals often changes a share by 10 to 60% of itself, and typically moves a centre by 0.1 eV, or by 0.3 for an early metal's d and 0.7 for a metal's p."}, "notes": ["The DFT code projects the states on free atoms' orbitals, made orthogonal by Löwdin's method, and our own script averages over energy, so counts and shares are approximate.", "A shell's centre is the mean energy of the middle 80% of its filled states, over all its element's atoms, and its marks are the means around their 10% and 90% points. Its count includes its share of the bonds, so a formally empty shell has one too.", "What a shell has below the lowest energy that is counted, as in the 2s bands of N, O and F, is left out, so its count can be short.", "Energies are from the valence-band top, and states are counted down to −12 eV. A shell may have gaps between its marks, so its centre is a mean and needn't be a level. Weight in a distant band can pull a mark far out, and the centre too.", "The U lowers the filled states of the shell that it acts on and raises the empty ones, so these figures depend on its size.", "The shares of the highest filled and the lowest empty state are means over any states that are degenerate with them. Those within 0.3 eV can differ, since a flatter band nearby can outweigh that state.", "The d shell of Ce is wide enough to take in part of the neighbours' states, so its weight in the filled states can be too high.", "These states are calculated without spin–orbit coupling, which would split Ce 4f.", "The remaining notes are on the crystal's structure and ground state.", "Nearly all the compounds of Fr from which the hull is built are copies of like elements' compounds, so a missing competing phase is likelier than usual.", "In our tests on UO₂, CeO₂ and CeF₃, the gap in r²SCAN+U was about 1 to 3 eV too narrow (against the measured gaps in Chen and Kaltsoyannis, J. Phys. Chem. C 126, 11426, 2022; Lukens et al., Chemical Science, 2023; and Itoh et al., Journal of Luminescence, 2009).", "r²SCAN+U can choose the wrong magnetic order, or give one to a crystal that really has none."], "caution": "Some of these results are doubtful; see the notes after them.", "structure": {"cell": {"a": 12.238, "b": 7.103, "c": 7.34, "beta": 123.76}, "sites": [["Fr", "2a", 0, 0, 0], ["Fr", "4i", 0.2448, 0, 0.7302], ["Ce", "2d", 0, 0.5, 0.5], ["F", "4i", 0.2915, 0, 0.1838], ["F", "8j", 0.0662, 0.2735, 0.3559]], "relaxed_in": "r²SCAN+U (U = 1 eV on Ce)", "starting_structure": "a guess, made by putting other elements into another crystal's structure, with its cell estimated from like compounds, by learned potentials and a fit to DFT's volumes"}, "values": {"filled_shells": {"Ce 5d": {"electrons_per_atom": 1.0, "centre_eV": -5.79, "lower_mark_eV": -7.4, "upper_mark_eV": -5.4}, "Ce 4f": {"electrons_per_atom": 1.2, "centre_eV": -0.48, "lower_mark_eV": -5.0, "upper_mark_eV": 0.0}, "F 2p": {"electrons_per_atom": 5.7, "centre_eV": -5.24, "lower_mark_eV": -6.2, "upper_mark_eV": -4.7}}, "shares_within_0.3_eV_of_the_valence_band_top_percent": {"Ce 4f": 100}, "shares_within_0.3_eV_of_the_conduction_band_bottom_percent": {"F 2p": 1, "Ce 5d": 1, "the rest": 98}, "shares_of_the_highest_filled_state_percent": {"Ce 4f": 100}, "shares_of_the_lowest_empty_state_percent": {"Ce 5d": 1, "the rest": 99}, "other_spins_edge_below_the_valence_band_top_eV": 4.44, "other_spins_edge_above_the_conduction_band_bottom_eV": 0.02, "top_and_bottom_have_opposite_spins": false}, "ground_state": {"method": "r²SCAN+U", "program": "dft", "energy_above_hull_meV_per_atom": 0, "magnetic_order": "ferromagnetic", "kind_of_order_is_decided_in_this_method": false}, "notes_on_the_results": {"notes": ["The rest of the states lies in shells that aren't named, such as most elements' outer s, or in no orbital, as between the atoms. At the conduction-band bottom it is so large that the named shells are a poor description. Most metals' empty p shells aren't projected on, so their neighbours' counts and shares take in part of that weight.", "The remaining notes are on the crystal's structure and ground state.", "The magnetic order is undecided, since the lowest states are too close to rank with confidence. The spins lie 7.1 Å or more apart and hardly couple, so they would be paramagnetic at all but the lowest temperatures.", "The electrons with a U may settle in several states, and this is the lowest that a search found in this cell."]}, "run_times": {"this_property": ["r²SCAN+U single point with density of states (10 atoms, 100 k-points, 900-point k-mesh for the density of states, spin-polarised): 80 s on 16 vCPUs (Intel Xeon)."]}}